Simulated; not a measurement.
{"formula": "NaLiWS4", "space_group": "Cmcm", "property": "effective masses", "method": {"name": "r²SCAN+rVV10 without spin–orbit coupling or phonons, as the bare bands' conductivity masses, averaged over each edge's carriers at 300 K", "program": "The DFT code and BoltzTraP2 26.3.1", "known_error": "In our tests against HSE06 with spin–orbit coupling, r²SCAN's mean masses were 8% off for the electrons of 12 semiconductors and 13% off for the holes of nine, which were mostly too light."}, "notes": ["A carrier's mass is the harmonic mean over directions.", "The distance to the next band is the least at one k-point, among the states within 0.1 eV of the edge.", "Coordinates of k are in the reciprocal axes of the conventional cell.", "The remaining notes are on the crystal's structure and ground state.", "The gap in r²SCAN+rVV10 is typically 20 to 30% too narrow, by our tests."], "values": {"electron_mass_mₑ": 1.5, "electron_masses_by_direction_mₑ": {"along a": 1.1, "along c": 1.3, "along b": 3.5}, "electron_density_of_states_mass_mₑ": 1.6, "effective_density_of_conduction_states_at_300_K_per_cm3": 5.2e+19, "conduction_bottom_at": "Γ", "distance_to_the_next_conduction_band_eV": 0.4, "hole_mass_mₑ": 1.4, "hole_masses_by_direction_mₑ": {"along a": 1.2, "along b": 1.3, "along c": 1.6}, "hole_density_of_states_mass_mₑ": 1.3, "effective_density_of_valence_states_at_300_K_per_cm3": 3.6e+19, "valence_top_at": "zone-boundary point k = (0, 1, 0)", "distance_to_the_next_valence_band_eV": 0.24}, "structure": {"cell": {"a": 7.538, "b": 11.241, "c": 7.917}, "sites": [["Na", "4a", 0, 0, 0], ["Li", "4c", 0, 0.3635, 0.25], ["W", "4c", 0, 0.6357, 0.25], ["S", "8f", 0, 0.2533, 0.5243], ["S", "8g", 0.2331, 0.517, 0.25]], "relaxed_in": "r²SCAN+rVV10", "starting_structure": "a calculated one from the Alexandria database"}, "ground_state": {"method": "r²SCAN+rVV10", "program": "dft", "energy_above_hull_meV_per_atom": 61, "magnetic_order": "none"}, "run_times": {"this_property": ["r²SCAN+rVV10 single point with band energies, 5 runs (14 atoms, 36 k-points): from 8 s (bands at 39 k-points) to 28 s (bands at 73 k-points) on 16 vCPUs (Intel Xeon), summing to 83 s.", "BoltzTraP2, band interpolation and Boltzmann transport (14 atoms, 5 bands, 241 irreducible k-points): 5 s on 4 vCPUs (AMD EPYC).", "Together these used 22 vCPU-minutes."]}}